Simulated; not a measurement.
{"film": "amorphous InGaZnO₄", "defect": "one added H", "method": "Plane-wave PAW DFT in VASP 6.6.1, with the potentials In_d, Ga_d_GW, Zn, O and H, at 450 eV, in a periodic amorphous cell of about 72 metal atoms, made self-consistent at the one k-point (¼, ¼, ¼). Each run begins with a rough one in PBEsol, which in a charged cell gives a BRMIX warning, as it starts from neutral atoms. Every run is a single point at a structure that r²SCAN relaxed in our DFT code, in a cell that a learned potential had quenched. A defect's structure is a minimum from a search about one site. It needn't be the lowest there, nor its charge the stable one. The cell has one defect for about 100 O, and a uniform background cancels any charge. Its O are matched to the perfect film's by the least movement, which also names any vacant site, and a distance from the defect is from the nearest of that site and its H. r²SCAN and LAK are meta-GGAs, and HSE06 is a screened hybrid. A quadrupole coupling, as NMR sees it, is C_Q = eQV_zz/h, where V_zz is the largest principal value in size of the electric field gradient at the nucleus, with the atoms at rest and no spin. η is that tensor's asymmetry, from 0 to 1, and near 1 the sign of C_Q means little. Q is 2.85783 for ²H, −25.58 for ¹⁷O, 772 for ¹¹⁵In, 107 for ⁷¹Ga and 122 for ⁶⁷Zn, in mb (Pyykkö, Mol. Phys. 116, 1328, 2018), the last good to 8%. The cores are frozen, so their polarisation is left out. The atoms described are any H, any hydroxyl's O, the nearest metal to any H on metal and, where electrons are trapped, the nearby metal or pair of metals whose spheres gain most s electrons in r²SCAN. Beside an H, those must also match the metals that hold the electrons in our DFT code. If that leaves no O or no metal, the most changed one is added, which is that within 4 Å whose 1s level the defect moves most, up or down. In, Ga and Zn count as bonded to O within 2.65, 2.35 and 2.5 Å, and to H within 2.45, 2.2 and 2.25, and H to O within 1.3.", "film's_making": "The film is modelled by 8 cubic, periodic and stoichiometric cells of 168 atoms, with no surface and no hydrogen of their own. A learned potential cooled each from a melt, at 10 K/ps from 1,900 to 700 K, at no pressure. r²SCAN relaxed the cells to zero pressure, though a cube keeps a shear stress of about 1 GPa, and aged them: it put a vacancy (neutral, and +2) or a proton at each O, or a hydride beside each metal atom, relaxed, undid that and relaxed again, and kept any form that was over 0.04 eV lower with no O–O or metal–metal bond. A wider search can still find lower ones. A sputtered or ALD film isn't made so, and its structure may differ.", "known_errors": "Against PySCF's r²SCAN with all electrons in 11 small molecules, the gradients at In, Ga and Zn were on average 10 to 12% too small with the usual potentials, and 2 to 4% with semicore ones, which free the next s and p shells. With either they were about 4% too small at O, and 3% too large at H. In four cells of amorphous InGaZnO₄, semicore potentials raised In's by 10%, Ga's by 9% and Zn's by 4%. No value here is corrected for that. In five defects' cells with the usual potentials, a cutoff of 600 eV or four k-points moved an element's in r²SCAN by under 1% on average. No larger cell was tried, and no second code has repeated a film.", "lab_check": "Against seven measured couplings of Zn, Ga and O in crystalline oxides and hydroxides, r²SCAN's median miss was 20%, which misses our bar of 15%, LAK's 20% and HSE06's 18%. r²SCAN's were 20 to 26% too small at three Ga, 43% at the one Zn, and up to 17% too large at three O. With semicore potentials, which we tried afterwards, its median miss was 18%. We found none at In or H, or in a film.", "series": "Quadrupole couplings: added H atoms in amorphous InGaZnO₄", "cell": {"name": "cell 4, site 102", "atoms_with_no_defect": "In24 Ga24 Zn24 O96", "side_Å": 12.96, "film's_density_g/cm³": 5.84}, "charge": "+1", "hydrogen_is": "a hydroxyl", "atoms_within_4_Å_of_the_defect_or_described_below,_by_their_numbers_in_this_cell,_xyz_in_Å": "H 168: 0.00 0.00 0.00; O 127: -0.23 0.56 0.82; O 156: -0.08 -0.64 -1.41; In 9: -1.77 -1.06 1.33; Ga 46: 0.91 0.67 -2.20; Zn 49: 0.95 0.18 2.31; In 14: -0.51 2.45 -0.17; O 72: 1.66 1.83 -0.99; O 88: -2.73 0.15 -0.14; O 119: -0.71 1.79 -2.21; In 1: -2.10 0.01 -2.13; O 87: -1.35 -2.70 0.21; O 102: 2.73 -0.31 1.49; O 116: -0.39 -1.13 2.90; In 2: -0.15 -2.71 -1.63; Zn 52: 3.07 0.84 -0.03; O 89: 1.54 -3.03 -0.41; O 104: 3.21 -0.39 -1.67; O 100: 0.40 3.57 1.20", "nuclei": [{"nucleus": "²H of atom 168", "is": "a hydroxyl's H", "neighbours_(and_how_many_O_each_metal_has)": "nearest O at 1.016 and 1.55 Å; its O has Zn at 1.94 Å (4 O), In at 2.15 Å (5 O), In at 2.30 Å (5 O)", "C_Q_MHz": {"r²SCAN": 0.155, "LAK": 0.151, "HSE06": 0.155}, "η": {"r²SCAN": 0.12, "LAK": 0.13, "HSE06": 0.12}}, {"nucleus": "¹⁷O of atom 127", "is": "a hydroxyl's O", "neighbours_(and_how_many_O_each_metal_has)": "Zn at 1.94 Å (4 O), In at 2.15 Å (5 O), In at 2.30 Å (5 O); H at 1.016 Å", "from_the_defect_Å": 1.02, "in_the_perfect_film": "Zn at 1.85 Å (4 O), In at 2.01 Å (5 O), In at 2.08 Å (5 O)", "moved_from_there_Å": 0.52, "in_the_perfect_film_in_r²SCAN": {"C_Q_MHz": 4.57, "η": 0.55}, "C_Q_MHz": {"r²SCAN": 3.72, "LAK": -4.11, "HSE06": 3.76}, "η": {"r²SCAN": 1.0, "LAK": 0.84, "HSE06": 0.94}}, {"nucleus": "¹¹⁵In of atom 9", "is": "the most changed metal within 4 Å", "neighbours": "O at 2.03, 2.10, 2.13, 2.13 and 2.30 Å; nearest metal Ga at 2.89 Å", "from_the_defect_Å": 2.46, "in_the_perfect_film": "O at 2.05, 2.08, 2.14, 2.14 and 2.21 Å; nearest metal Ga at 2.93 Å", "moved_from_there_Å": 0.24, "in_the_perfect_film_in_r²SCAN": {"C_Q_MHz": 228, "η": 0.45}, "C_Q_MHz": {"r²SCAN": 219, "LAK": 218, "HSE06": 230}, "η": {"r²SCAN": 0.4, "LAK": 0.38, "HSE06": 0.39}}], "other_atoms_within_4_Å": {"columns": "the atom (and its neighbours), its distance from the defect in Å, C_Q in MHz in the perfect film in r²SCAN, the same here in r²SCAN, LAK and HSE06, and η here in r²SCAN", "rows": ["O 156 (In2Ga) 1.55 3.72 -2.47 -2.28 -2.63 0.60", "Ga 46 (4 O) 2.47 26.3 26.9 27.3 28.0 0.39", "Zn 49 (4 O) 2.50 -27.9 -23.5 -23.6 -24.6 0.97", "In 14 (5 O) 2.50 252 -309 -306 -329 0.98", "O 72 (InGaZn2) 2.66 -2.15 -2.02 -2.01 -2.08 0.24", "O 88 (In2Ga) 2.74 -3.70 3.69 -3.40 3.94 0.96", "O 119 (In3Ga) 2.93 -1.73 1.71 1.59 1.79 0.97", "In 1 (6 O) 3.00 -202 -190 -189 -200 0.68", "O 87 (In3) 3.03 5.06 5.24 4.75 5.57 0.61", "O 102 (Ga2Zn2) 3.13 2.30 2.14 1.96 2.26 0.40", "O 116 (In2Zn2) 3.14 0.84 -1.30 -1.24 -1.32 0.50", "In 2 (6 O) 3.16 -119 -99 -98 -101 0.70", "Zn 52 (4 O) 3.18 19.1 20.2 20.5 20.4 0.36", "O 89 (InZn2) 3.43 4.80 4.78 4.39 5.02 0.33", "O 104 (GaZn2) 3.64 3.31 2.90 -2.76 3.01 0.99", "O 100 (InZn2) 3.79 5.44 5.87 5.40 6.09 0.65"]}, "run_times": ["r²SCAN ground state, with core levels and field gradients, in VASP, 2 runs (168 to 169 atoms): 968 to 1,881 s each on 16 vCPUs (Intel Xeon).", "LAK ground state, with core levels and field gradients, in VASP (169 atoms): 1,138 s on 16 vCPUs (AMD EPYC).", "HSE06 ground state, with core levels and field gradients, in VASP (169 atoms): 2,921 s on 16 vCPUs (Intel Xeon)."]}